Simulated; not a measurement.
{"formula": "Tl3VF6", "space_group": "R-3m", "property": "band gap", "method": {"name": "HSE06, without phonons or spin–orbit coupling, but for the values that name the coupling", "program": "dft", "known_error": "In our tests on 44 magnetic insulators of 3d metals, HSE06 missed the measured gap, mostly an edge of absorption, by 0.7 eV on average, and was usually too wide."}, "notes": ["The least direct gap is taken within one spin.", "HSE06's band edges were sought on its k-mesh, at points where the ground state's bands lie at or near their edges, and where its own levels pointed to a narrower gap. So a place that symmetry doesn't fix is usually taken from those bands, and is only rough.", "Excitations within a partly filled d shell can absorb light far below this gap.", "That is with the moments along c, and is only an estimate, since a magnet's band edges may be other states in the two methods.", "Coordinates of k are in the reciprocal axes of the conventional cell.", "The remaining notes are on the crystal's structure and ground state.", "r²SCAN+U can choose the wrong magnetic order, or give one to a crystal that really has none.", "With a U, an order of the d orbitals can distort a crystal far more than it really does."], "caution": "The crystal's structure or ground state is in some doubt; see the notes after the results.", "values": {"band_gap_eV": 3.58, "gap_type": "indirect, but nearly direct", "valence_top_at": "zone-boundary point k = (0, 0.5, 1)", "conduction_bottom_at": "near k = (0.06, 0.21, 0.01)", "least_direct_gap_eV": 3.61, "least_direct_gap_at": "zone-boundary point k = (0.5, 0, 0.5)", "band_gap_with_spin_orbit_eV": 3.55, "sizes_of_the_largest_moments_within_atomic_spheres_μB": {"V": 1.55}}, "structure": {"cell": {"a": 6.021, "c": 18.476}, "sites": [["Tl", "3a", 0, 0, 0], ["Tl", "6c", 0, 0, 0.2198], ["V", "3b", 0, 0, 0.5], ["F", "18h", 0.1562, 0.8438, 0.5578]], "relaxed_in": "r²SCAN+U (U = 1 eV on V)", "starting_structure": "a calculated one from the Materials Cloud three-dimensional crystals database, as copied in the data set Massive Atomic Diversity"}, "ground_state": {"method": "r²SCAN+U", "program": "dft", "energy_above_hull_meV_per_atom": 3, "band_gap_eV": 1.86, "band_gap_with_spin_orbit_eV": 1.83, "magnetic_order": "ferromagnetic", "kind_of_order_is_decided_in_this_method": false}, "notes_on_the_results": {"notes": ["Both edges belong to the majority spin.", "The gap with spin–orbit coupling is HSE06's, less the 0.03 eV that the coupling takes from the gap in r²SCAN+U on this structure.", "The remaining notes are on the crystal's structure and ground state.", "The crystal's relaxation moved far from the starting structure.", "The crystal's relaxation began in space group Fm-3m with 10 atoms in the primitive cell, and didn't keep that symmetry.", "The magnetic order is undecided, since the lowest states are too close to rank with confidence."]}, "run_times": {"this_property": ["HSE06 single point with band energies (10 atoms, 50 k-points, bands at 5 k-points, spin-polarised): 34 s on 16 vCPUs (AMD EPYC)."]}}